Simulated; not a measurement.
{"formula": "C13H10ClN3OS", "space_group": "P-1", "property": "Bader charges", "method": {"name": "r²SCAN+rVV10, with Bader's analysis of the density", "program": "our DFT code", "known_error": "In our tests on over 100 crystals, our DFT code's and VASP's mean charges of an element differed by 0.01 e in the median, and by about 0.3 e at most, in perchlorates, where our DFT code's match a calculation with all the electrons."}, "notes": ["Sites are numbered by element in the order of the structure's list, and are given only where an element's atoms differ by 0.05 e or more.", "A Bader charge is not an oxidation state: in a salt it's usually smaller, and in an alloy it also counts how the atoms share the space.", "Our own script averages the atoms' charges, and gives any maximum of the density on a bond between two like atoms of a non-metal or metalloid to those atoms.", "The remaining notes are on the crystal's structure and ground state.", "In a crystal of molecules, the gap in r²SCAN+rVV10 was typically 35 to 45% narrower than by G₀W₀ in our tests."], "structure": {"cell": {"a": 8.338, "b": 9.191, "c": 10.166, "alpha": 97.98, "beta": 112.2, "gamma": 113.33}, "sites": [["C", "2i", 0.0036, 0.0705, 0.3585], ["C", "2i", 0.0455, 0.2021, 0.7767], ["C", "2i", 0.0777, 0.7233, 0.2025], ["C", "2i", 0.1338, 0.635, 0.295], ["C", "2i", 0.1396, 0.7415, 0.0935], ["C", "2i", 0.2458, 0.7533, 0.7224], ["C", "2i", 0.2493, 0.5664, 0.2779], ["C", "2i", 0.2535, 0.6722, 0.0745], ["C", "2i", 0.2901, 0.9017, 0.6887], ["C", "2i", 0.3081, 0.5843, 0.1673], ["C", "2i", 0.3549, 0.6738, 0.7171], ["C", "2i", 0.4395, 0.963, 0.6485], ["C", "2i", 0.5037, 0.7451, 0.6778], ["H", "2i", 0.0883, 0.6224, 0.3817], ["H", "2i", 0.1294, 0.7038, 0.7534], ["H", "2i", 0.2198, 0.0192, 0.3519], ["H", "2i", 0.2764, 0.1215, 0.7595], ["H", "2i", 0.2921, 0.4989, 0.3512], ["H", "2i", 0.3003, 0.688, -0.0108], ["H", "2i", 0.3262, 0.5591, 0.7442], ["H", "2i", 0.397, 0.5304, 0.1521], ["H", "2i", 0.4059, 0.3116, 0.3275], ["H", "2i", 0.4753, 0.0774, 0.6198], ["O", "2i", 0.2269, 0.2844, 0.8356], ["N", "2i", 0.0673, 0.9626, 0.3169], ["N", "2i", 0.1941, 0.9945, 0.7018], ["N", "2i", 0.4553, 0.1138, 0.3563], ["S", "2i", 0.1717, 0.2652, 0.4798], ["Cl", "2i", 0.0774, 0.8579, 0.9827]], "relaxed_in": "r²SCAN+rVV10", "starting_structure": "a measured one from the Crystallography Open Database"}, "values": {"mean_charges_e": {"C": 0.28, "H": 0.17, "O": -1.21, "N": -1.33, "S": 0.04, "Cl": -0.25}, "charges_of_unlike_sites_e": {"C1": 0.71, "C2": 1.52, "C3": -0.01, "C4": -0.03, "C5": 0.05, "C6": -0.02, "C7": -0.02, "C8": 0.01, "C9": 0.4, "C10": -0.02, "C11": -0.02, "C12": 0.57, "C13": 0.55, "H1": 0.08, "H2": 0.1, "H3": 0.53, "H4": 0.51, "H5": 0.08, "H6": 0.08, "H7": 0.09, "H8": 0.08, "H9": 0.08, "H10": 0.1}, "mean_basin_volumes_Å3": {"C": 9.6, "H": 5.6, "O": 19.0, "N": 13.5, "S": 30.7, "Cl": 29.7}}, "ground_state": {"method": "r²SCAN+rVV10", "program": "our DFT code", "energy_above_hull_meV_per_atom": 263, "magnetic_order": "none"}, "notes_on_the_results": {"notes": ["The basins leave out 3% of the cell, where the density is under 0.001 electrons per bohr³.", "The remaining notes are on the crystal's structure and ground state.", "Its volume ends 7% smaller than in the measured structure from which it began. The calculation leaves out thermal and zero-point expansion."]}, "run_times": {"this_property": ["Our DFT code, r²SCAN+rVV10 single point with Bader charges (58 atoms, 80 k-points): 46 s on 16 vCPUs (AMD EPYC)."]}}